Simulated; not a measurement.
{"formula": "Cs2YbCdBi2", "space_group": "P-4m2", "property": "band gap", "method": {"name": "HSE06, without phonons or spin–orbit coupling, but for the values that name the coupling", "program": "dft", "known_error": "In our tests on two compounds of divalent ytterbium, HSE06's gap without spin–orbit coupling was 0.3 and 0.85 eV narrower than the measured one."}, "notes": ["The change that spin–orbit coupling makes to the gap is from HSE06 made self-consistent with it.", "HSE06 puts ytterbium's filled 4f levels too high, so a gap that starts from them is too narrow, and far too narrow with the coupling.", "The remaining notes are on the crystal's structure and ground state.", "r²SCAN binds trivalent Yb too weakly, by about 0.6 eV for each Yb atom beyond its usual error, and divalent YbCl₂ by 0.4, in our tests against measurement.", "r²SCAN puts ytterbium's filled 4f states too high, so the real gap may be much wider than r²SCAN's."], "caution": "Some of these results are doubtful; see the notes after them.", "values": {"band_gap_eV": 0.79, "gap_type": "indirect", "valence_top_at": "Z", "conduction_bottom_at": "Γ", "least_direct_gap_eV": 0.86, "least_direct_gap_at": "Γ", "band_gap_with_spin_orbit_eV": 0.37, "least_direct_gap_with_spin_orbit_eV": 0.46}, "structure": {"cell": {"a": 5.133, "c": 9.095}, "sites": [["Cs", "2g", 0, 0.5, 0.357], ["Yb", "1a", 0, 0, 0], ["Cd", "1b", 0.5, 0.5, 0], ["Bi", "2g", 0, 0.5, 0.8059]], "relaxed_in": "r²SCAN+rVV10", "starting_structure": "a calculated one from the Open Quantum Materials Database"}, "ground_state": {"method": "r²SCAN+rVV10", "program": "dft", "energy_above_hull_meV_per_atom": 0, "band_gap_eV": 0.08, "band_gap_with_spin_orbit_eV": 0.0, "magnetic_order": "none"}, "notes_on_the_results": {"notes": ["In so narrow a gap the coupling may have inverted the bands, which this calculation doesn't check.", "The remaining notes are on the crystal's structure and ground state.", "Spin–orbit coupling takes the ground state's density of states at the Fermi level from 0.00 to 0.45 per eV per atom."]}, "run_times": {"this_property": ["HSE06 single point with band energies, 4 runs (6 atoms): from 59 s (75 k-points, bands at 5 k-points) to 2.2 min (75 k-points, bands at 8 k-points) on 16 vCPUs, summing to 6.3 min.", "HSE06+SOC single point with band energies, 2 runs (6 atoms, 75 k-points): 5.5 min (bands at 2 k-points) and 8.1 min (bands at 5 k-points) on 32 vCPUs (Intel Xeon).", "Together these used 9.0 vCPU-hours."]}}